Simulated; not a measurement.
{"formula": "CdIn2Se4", "space_group": "Fd-3m", "property": "refractive index and optical absorption", "method": {"name": "r²SCAN+rVV10 by independent particles, moved to HSE06's gap, without excitons, local fields, phonons or spin–orbit coupling", "program": "dft", "known_error": "In our tests on 54 crystals with direct gaps over 1.2 eV, it missed the refractive index measured below the gap by 3% on average, while Abbe numbers were about a quarter too high, and absorption near the edge was often only half the measured."}, "notes": ["The onsets share the error of HSE06's gap. In our tests on 150 semiconductors to which it gave 1 to 4 eV, HSE06 missed the measured gap by 0.3 eV on average, and was up to about 1 eV too narrow in ionic ones."], "caution": "Some of these results are doubtful; see the notes after them.", "structure": {"origin_choice": 2, "cell": {"a": 11.384}, "sites": [["Cd", "8a", 0.125, 0.125, 0.125], ["In", "16d", 0.5, 0.5, 0.5], ["Se", "32e", 0.259, 0.259, 0.259]], "relaxed_in": "r²SCAN+rVV10", "starting_structure": "a calculated one from the Materials Project"}, "values": {"refractive_index_at_long_wavelengths": 2.79, "electronic_permittivity": 7.76, "refractive_index_at_589_nm": 3.04, "abbe_number": null, "onset_of_direct_absorption_at_1_per_μm_eV": 1.5, "onset_above_band_gap_eV": 0.36, "onset_of_direct_absorption_at_10_per_μm_eV": 2.8, "direct_absorption_at_589_nm_per_μm": 5.3, "efficiency_of_an_ideal_solar_cell_0.5_μm_thick_by_direct_absorption_percent": 22.2}, "ground_state": {"method": "r²SCAN+rVV10", "program": "dft", "energy_above_hull_meV_per_atom": 0, "magnetic_order": "none"}, "notes_on_the_results": {"notes": ["Every transition is moved up by 0.36 eV, which makes the least direct gap 1.28 eV, as in HSE06. The band gap in HSE06 is 1.14 eV, and without phonons nothing is absorbed between the two.", "The transition across r²SCAN+rVV10's least direct gap, at Γ, is forbidden or nearly so: its Kane energy 2|p|²/m is under 0.01 eV. The first transition at that point whose mean Kane energy is 1 eV or more lies 0.20 eV higher.", "Up to 8 eV, the mean ε₂, smoothed by 0.1 eV, has peaks of 15 at 4.5 eV and 11 at 5.9 eV.", "Light of 589 nm lies above the direct gap, so the index there is the real part of a complex one, which we haven't tested and which can change fast with the wavelength. The index rises by 0.0705 from 656 to 486 nm, for an Abbe number of 29.0, which doesn't count, since the crystal absorbs at or near those wavelengths.", "Sunlight (AM1.5G) offers 42.8 mA/cm² above the band gap of 1.14 eV, of which a film 500 nm thick on a mirror, with no reflection at its front, absorbs 28.8 by direct transitions. With only the radiative loss of a perfect absorber with that gap, a film's efficiency would be 22.2%.", "The remaining notes are on the crystal's structure and ground state.", "At its size, the gap in r²SCAN+rVV10 is typically 20 to 40% too narrow, by our tests, and can be under half the real one."]}, "run_times": {"this_property": ["HSE06 single point with band energies (14 atoms, 4×4×4 k-mesh, bands at 1 k-point): 35 s on 16 vCPUs (Intel Xeon).", "r²SCAN+rVV10 single point with independent-particle optics (14 atoms, 5×5×5 k-mesh, 177 bands, k·p interpolation between the k-points): 2.0 min on 4 vCPUs (Intel Xeon).", "r²SCAN+rVV10 single point with independent-particle optics (14 atoms, 5×5×5 k-mesh, 1 k-point for the optics, 22 empty bands): 55 s on 4 vCPUs (Intel Xeon).", "Together these used 21 vCPU-minutes."]}}